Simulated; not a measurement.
{"film": "amorphous In–Ga–Zn oxide (In:Ga:Zn = 1:2:1)", "defect": "one H in an oxygen vacancy", "series": "Single H atoms in oxygen vacancies in amorphous In–Ga–Zn oxide (In:Ga:Zn = 1:2:1), from site to site", "method": "Plane-wave PAW DFT in our DFT code, at the one k-point (¼, ¼, ¼) and at the film's own fixed lattice. r²SCAN found the structures, with the middle of a smooth cutoff at 330 eV in the searches and then at 540 eV. HSE06, DD-PBE0 and HISS are single points at those structures, at 510 eV. DD-PBE0 has 1/ε∞ = 0.287 of exact exchange, by the film's calculated ε∞, and HISS is a double range-separated hybrid. An even number of electrons was relaxed without spin, and then tested for a lower magnetic state in r²SCAN, but in the hybrids only at saddles with a narrow gap. \"HSE06, relaxed\" is no single point, but has each structure converged again in HSE06. At each charge DFT relaxed starting structures about the site, and for a full shell that stayed there a learned potential proposed more. The lowest form at the site was taken, which needn't be the lowest in the cell. Where hops were searched, it then settled, step by step, into any lower minimum that it reaches with its electrons kept, either over less than 0.2 eV or, if that minimum is no hop away, by a way no higher than its lowest hop. Values are for the settled form unless they say otherwise. Only forms with the H on metal were searched, and a hydroxyl beside trapped electrons may lie lower. Further electrons count as the defect's if a metal within 4.2 Å of the H has a good share of them, so their trap may be a new bond beside it. Some starts at −1 moved metals or an O by 1 to 3 Å to make room for one, and how fast such a form arises is unknown. The learned potential followed up only the first round of those starts, and only where that gave a new or lower form. A formation energy has the Fermi level at the conduction edge, counts O from ½O₂ and H from ½H₂ at rest, and has Kumagai and Oba's correction for a charge's images. A level (q/q′) is the Fermi level at which those charges tie. Levels are counted from the same method's conduction edge in the perfect cell, with its atoms at rest, so a negative one is in the gap and a positive one in the band. That edge is at Γ, from a 2×2×2 mesh. Electrons that spread over more than a quarter of the atoms are the band's, and give no value. Atoms' shares and charges, lengths and harmonic wavenumbers are r²SCAN's. A free energy adds the ideal gas and three modes for each atom that comes or goes, and no other change in the film's vibrations or edges. To see whether the glass itself had relaxed, each full shell's form was undone, with any missing O put back in the best of up to 25 holes. A form one hop away wasn't, and may include such a gain. It's the end of one of the lowest few hops, and others may end lower. In, Ga and Zn count as bonded to O within 2.65, 2.35 and 2.5 Å, and to H within 2.45, 2.2 and 2.25. A bond to O is broken or made if it passes that by 0.15 Å on both sides. Coordinates are in Å from the O, the vacant site, the H or the middle of two H.", "film's_making": "The film is modelled by 8 cubic, periodic and stoichiometric cells of 171 atoms, with no surface and no hydrogen of their own. A learned potential cooled each from a melt, at 10 K/ps from 1,900 to 700 K, at no pressure. r²SCAN relaxed the cells to zero pressure, though a cube keeps a shear stress of about 1 GPa, and aged them: it put a vacancy (neutral, and +2) or a proton at each O, or a hydride beside each metal atom, relaxed, undid that and relaxed again, and kept any form that was over 0.04 eV lower with no O–O or metal–metal bond. A wider search can still find lower ones. A sputtered or ALD film isn't made so, and its structure may differ.", "known_errors": "At 34 sites r²SCAN's search was repeated with twice the effort and another seed. Of their 60 forms, 49 kept their energy within 0.05 eV. Seven came out lower, by up to 0.4 eV (about 30% of r²SCAN's gap), and four higher, by up to 0.75. Forms in five compositions were relaxed again in cells eight times as large, in r²SCAN at the lower cutoff and with no new search. Some bare vacancies then gave their electrons to the band, and fell by 0.4 to 1.5 eV (30% of r²SCAN's gap or more), so the small cell can hold forms that a film wouldn't. They were all three neutral ones whose filled level lay within 0.3 eV of the conduction edge, three of 13 from there to 0.7, and seven of nine at +1 within 0.6, but none of 13 deeper forms. With electrons kept at the defect, 39 levels moved by 0.05 eV (root mean square; 4% of that gap), and 81 formation energies by 0.06, but 20 others, in which more than five atoms move over 0.5 Å, by 0.18 (15%). At the same structures, 16 r²SCAN levels differed in VASP by 0.04 eV, and 40 formation energies by 0.07 (root mean squares; 3 and 5% of the gap). From each method's conduction edge, 29 levels lay on average 0.57 eV higher in r²SCAN than in the RPA with G₀W₀'s edge, and 0.40 higher in HSE06 (19 and 14% of G₀W₀'s gap). DD-PBE0's and HISS's differed from the RPA's by 2 and 5% of it (root mean squares), though their gaps are 17% wider. Those tests were made before starts that rearrange the film were added at −1. With about twice the starts, that form's energy then stayed within 0.05 eV at 11 of 16 sites, fell at two, by up to 0.7 eV (about half of r²SCAN's gap), and rose at three, by up to 0.5. In cells eight times as large, 20 forms with two electrons trapped beside one H were relaxed again too. Five of the nine whose filled level lay over r²SCAN's conduction edge or within 0.3 eV of it gave them to the band, but none of 11 deeper ones. With their electrons kept, their levels moved by 0.05 eV (root mean square; 3% of r²SCAN's gap). ", "lab_check": "We found no measured thermodynamic level or formation energy of this defect in an amorphous film, so those and their trends with composition are unchecked. In crystalline ZnO, r²SCAN makes H on an O site a shallow donor, as is observed. Five of hydrogen's harmonic wavenumbers in crystalline ZnO and In₂O₃ were 5.3% from measured ones in r²SCAN (root mean square, with the stretches' anharmonicity taken out), which just misses our bar of 5%. This defect's two were 8% low and 5% high. HSE06's gap of amorphous InGaZnO₄ is 21% under measured ones, and DD-PBE0's and HISS's are 8 to 9% over.", "cell": {"atoms": "In18 Ga36 Zn18 O99", "side_Å": 12.88, "film's_density_g/cm³": 5.66}, "site": "cell 2, site 98 (InGaZn), an O that was chosen at random, apart from its cell's others", "that_O_in_the_perfect_film": {"its_metals_(and_how_many_O_each_has)": "Ga at 1.83 Å (4 O), In at 2.06 Å (5 O), Zn at 2.19 Å (5 O)", "Bader_charge_e": -1.26, "electron's_potential_energy_over_the_mean_at_O_eV": 0.46, "atoms_within_3.5_Å_xyz": "O 0.00 0.00 0.00; Ga -1.62 -0.86 0.04; In 1.41 -1.46 -0.37; Zn -0.20 0.38 -2.14; O 1.74 0.30 -1.93; Ga 0.84 2.23 1.14; O -1.70 -1.14 -1.80; O 1.27 0.82 2.32; O -2.83 0.53 0.28; O -0.95 2.60 0.96; Zn -2.01 2.20 -0.61; O -1.59 -2.48 0.86; O 0.72 -2.81 -1.80; O 1.24 -2.93 1.26; O -1.75 1.55 -2.53; O 1.84 2.90 -0.29"}, "cell's_gap_eV": {"r²SCAN": 1.57, "HSE06": 2.7, "DD-PBE0": 3.76, "HISS": 3.63, "HSE06, relaxed": 2.75}, "calculated_static_permittivity_in_the_correction": 12.2, "charges": [{"charge": "+1", "starting_structures": "28", "hydrogen_is": "H on metal", "hydrogen": [{"nearest_O_Å": 2.514, "its_metals": "Ga at 1.66 Å (3 O), In at 1.93 Å (4 O)", "Bader_charge_e": -0.42}], "from_the_chosen_site_Å": 0.79, "film's_change": {"furthest_move": "Zn by 0.75 Å", "move_over_0.5_Å": "2 Zn and 3 O", "bonds_broken": "1 In–O, 1 Ga–O and 2 Zn–O", "bonds_made": "2 Ga–O and 3 Zn–O"}, "atoms_within_3.5_Å_xyz": "H 0.00 0.00 0.00; Ga -1.56 -0.40 -0.38; In 1.32 -1.02 -0.98; O 1.26 1.41 1.66; O -1.52 -0.31 -2.21; O -1.64 -2.16 0.22; O 1.47 0.76 -2.25; O 1.18 -2.46 0.68; O -2.80 0.82 0.22; O -0.89 -0.93 2.70; O -0.87 2.96 0.20; Ga -0.45 -2.52 1.73; Ga 0.91 2.95 0.62; Zn -0.23 1.20 -3.00; O 0.60 -2.18 -2.51", "H's_wavenumbers_cm⁻¹": [1537, 1088, 738], "formation_energy_eV": {"r²SCAN": 2.39, "HSE06": 2.53, "DD-PBE0": 3.03, "HISS": 3.23, "HSE06, relaxed": 2.55}, "of_which_the_images'_correction_in_r²SCAN_eV": 0.12, "to_add_for_a_free_energy_eV": {"for its H, against 0.05 bar of H₂": {"100 °C": 0.33}, "note": "Those two gases can't be in equilibrium together. In H₂, water sets a far lower potential for O, which wasn't calculated."}}, {"charge": "0", "starting_structures": "12, of which 8 gave electrons to the conduction band", "hydrogen_is": "H on metal", "hydrogen": [{"nearest_O_Å": 2.508, "its_metals": "Ga at 1.62 Å (3 O), In at 2.01 Å (4 O)", "Bader_charge_e": -0.42}], "trapped_electrons": {"of_the_highest_filled_level": "Ga with 3 O has 21% (and gains 0.36 e), In with 4 O has 13% (and gains 0.28 e)", "closest_of_those_metals": "Ga–In at 2.96 Å, against 3.97 in the perfect film"}, "from_the_chosen_site_Å": 0.59, "film's_change": {"furthest_move": "Ga by 1.11 Å", "move_over_0.5_Å": "1 Ga, 4 O and 1 In", "bonds_broken": "2 In–O, 2 Ga–O and 2 Zn–O", "bonds_made": "2 In–O and 1 Ga–O"}, "trapped_electrons'_Kohn–Sham_level_eV": {"r²SCAN": -0.21, "HSE06": -0.74, "DD-PBE0": -1.66, "HISS": -1.26, "HSE06, relaxed": -0.84}, "formation_energy_eV": {"r²SCAN": 3.97, "HSE06": 3.95, "DD-PBE0": 4.02, "HISS": 4.28, "HSE06, relaxed": 3.96}}, {"charge": "−1", "starting_structures": "72, of which 38 gave electrons to the conduction band and 2 went to another place or bonding", "hydrogen_is": "H on metal", "hydrogen": [{"nearest_O_Å": 2.479, "its_metals": "Ga at 1.56 Å (3 O), In at 2.22 Å (4 O)", "Bader_charge_e": -0.42}], "trapped_electrons": {"of_the_highest_filled_level": "Ga with 3 O has 21% (and gains 0.58 e), In with 4 O has 16% (and gains 0.52 e)", "closest_of_those_metals": "Ga–In at 2.60 Å, against 3.97 in the perfect film"}, "from_the_chosen_site_Å": 0.59, "film's_change": {"furthest_move": "Ga by 1.36 Å", "move_over_0.5_Å": "1 Ga, 4 O, 1 In and 1 Zn", "bonds_broken": "2 In–O, 2 Ga–O and 2 Zn–O", "bonds_made": "2 In–O and 1 Ga–O"}, "atoms_within_3.5_Å_xyz": "H 0.00 0.00 0.00; Ga -1.39 -0.59 -0.38; In 1.70 -1.12 -0.88; O 1.35 1.24 1.67; O -1.42 -0.67 -2.23; O -1.53 -2.29 0.32; O -2.66 0.78 -0.13; O 1.63 0.75 -2.43; Ga 2.85 0.34 0.94; Ga 0.94 2.81 0.72; O -0.88 2.88 0.48; Zn -0.17 0.83 -2.96; O -0.73 -1.17 2.78; O 1.28 -2.80 0.70; Ga -0.32 -2.73 1.73; Zn -1.96 2.48 -1.09; O 0.84 -2.38 -2.34", "H's_wavenumbers_cm⁻¹": [1950, 698, 617], "trapped_electrons'_Kohn–Sham_level_eV": {"r²SCAN": -0.17, "HSE06": -0.75, "DD-PBE0": -1.66, "HISS": -1.23, "HSE06, relaxed": -0.87}, "formation_energy_eV": {"r²SCAN": 4.11, "HSE06": 3.8, "DD-PBE0": 3.41, "HISS": 3.71, "HSE06, relaxed": 3.75}, "of_which_the_images'_correction_in_r²SCAN_eV": 0.07, "to_add_for_a_free_energy_eV": {"note": "Those two gases can't be in equilibrium together. In H₂, water sets a far lower potential for O, which wasn't calculated."}}], "level_(+1/−1)_from_the_conduction_edge_eV": {"r²SCAN": 0.86, "HSE06": 0.63, "DD-PBE0": 0.19, "HISS": 0.24, "HSE06, relaxed": 0.6}, "stable_charge_at_the_conduction_edge,_before_any_hop": {"r²SCAN": "+1", "HSE06": "+1", "DD-PBE0": "+1", "HISS": "+1", "HSE06, relaxed": "+1"}, "those_methods_agree_on_it": true, "notes": ["At charge 0, in r²SCAN, the highest filled level lies over the conduction edge or within 0.6 eV of it, so in a larger cell the band may take its electrons.", "At charge 0, the program warns of unconfirmed_state in HSE06, DD-PBE0, HISS and relaxed HSE06.", "At charge −1, in r²SCAN, the highest filled level lies over the conduction edge or within 0.3 eV of it, so in a larger cell the band may take its electrons."], "note_on_the_runs": "A run of rough relaxations has up to four, with the time of all and the steps of the longest.", "run_times": ["rough r²SCAN relaxations of a search, in our DFT code, 21 runs (171 atoms): 61 to 597 s each on 8 vCPUs (AMD EPYC).", "relaxations with a learned potential, and not DFT, 2 runs (171 atoms): 6 s each on one shared H100.", "rough r²SCAN relaxations of a search, in our DFT code, 34 runs (171 atoms): 153 to 2,876 s each on 4 vCPUs (AMD EPYC, Intel Xeon).", "r²SCAN relaxation and single point, in our DFT code, 4 runs (171 atoms): 285 to 846 s each on 8 vCPUs (AMD EPYC, Intel Xeon).", "single points in HSE06, DD-PBE0, HISS, with the search for lower states, in our DFT code, 2 runs (171 atoms): 44 to 55 s each on one H200.", "HSE06 relaxation and single point, in our DFT code, 2 runs (171 atoms): 23 to 26 s each on one H200.", "r²SCAN force constants by finite differences, in our DFT code, 3 runs (171 atoms): 232 to 749 s each on 8 vCPUs (AMD EPYC, Intel Xeon).", "single points in HSE06, DD-PBE0, HISS, with the search for lower states, in our DFT code, 2 runs (171 atoms): 70 to 217 s each on one H100.", "HSE06 relaxation and single point, in our DFT code, 2 runs (171 atoms): 23 to 77 s each on one H100.", "the molecule O₂ in each method, in our DFT code (2 atoms): 88 s on one H200.", "the molecule H₂ in each method, in our DFT code (2 atoms): 43 s on one H200.", "r²SCAN relaxation and single point, in our DFT code (171 atoms): 14 s on one H200.", "single points in r²SCAN, HSE06, DD-PBE0, HISS, with the search for lower states, in our DFT code (171 atoms): 134 s on one H200.", "single points in HSE06, with the search for lower states, in our DFT code (171 atoms): 43 s on one H200."]}